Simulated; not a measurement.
{"formula": "Tl3PS4", "space_group": "Pnma", "property": "an insulator's gap by GW with its levels iterated, and r²SCAN's screening held", "method": {"name": "evGW₀, starting from the crystal as relaxed in r²SCAN+rVV10", "program": "VASP 6.6.1; our DFT code", "as_run": ["evGW₀, by VASP on top of our DFT code's G₀W₀, on the structure that r²SCAN+rVV10 relaxed in our DFT code, without spin–orbit coupling or phonons. The levels in G are iterated, while the orbitals and the screening stay r²SCAN's."], "by_quantity": ["band gap, least direct gap: evGW₀"], "in_general": "The quasiparticle levels are put back into the Green's function until they reproduce themselves, while the orbitals and the screening stay r²SCAN's. That suits s and p semiconductors, and fails where r²SCAN's bands are poor. Spin–orbit coupling and phonons are left out. On nine simple solids it missed measured gaps, with phonons' effect removed, by 0.1 eV on average and 0.4 at worst. Our DFT code calculates the first step and VASP the further cycles. Our own scripts extrapolate the first step in plane waves and k-points, add the cycles' change, and interpolate onto denser bands."}, "notes": ["evGW₀, by VASP on top of our DFT code's G₀W₀, on the structure that r²SCAN+rVV10 relaxed in our DFT code, without spin–orbit coupling or phonons. The levels in G are iterated, while the orbitals and the screening stay r²SCAN's."], "values": {"band_gap_by_evGW₀_in_eV": 3.25, "least_direct_gap_by_evGW₀_in_eV": 3.25}, "structure": {"cell": {"a": 8.758, "b": 10.754, "c": 8.992}, "sites": [["Tl", "4c", 0.1172, 0.25, 0.1114], ["Tl", "8d", 0.0571, 0.5474, 0.3029], ["P", "4c", 0.2222, 0.25, 0.5284], ["S", "4c", 0.0068, 0.25, 0.4396], ["S", "4c", 0.2003, 0.25, 0.7576], ["S", "8d", 0.161, 0.5939, 0.9659]], "relaxed_in": "r²SCAN+rVV10", "starting_structure": "a measured one from the Crystallography Open Database"}, "notes_on_the_results": {"notes": ["Band gap by evGW₀: 3.25 eV, direct, at a point near k = (0, 0, 0.17). Other k-points, in another valley or along a flat band, lie so near an edge in energy that whether the gap is direct is too close to tell. Taken at face value, the valence band is 0.11 eV lower at a point near k = (0, 0.17, 0.5) than at a point near k = (0, 0, 0.17), and the conduction band is 0.05 eV higher at the zone-boundary point k = (0.5, 0, 0) than at a point near k = (0, 0, 0.17). Here k is in the reciprocal axes of the conventional cell.", "Between the two edge states r²SCAN gives a gap of 2.24 eV, one step of GW from it gives 3.12 and evGW₀ gives 3.25.", "One step keeps only the share Z of the correction, 0.77 at the top and 0.80 at the bottom, and iterating the levels restores part of the rest.", "Convergence: the first step is our DFT code's, extrapolated in its k-mesh and basis, with a remainder that is fitted to higher cutoffs in small cells. What the cycles add to it is VASP's, on 2 k-points with the screening cut off at 100 eV. The numerical error is about ±0.09 eV, its largest part from the first step's extrapolations.", "Spin–orbit coupling narrows r²SCAN's gap by 0.17 eV, which isn't included."], "on_the_method": {"caveats": ["The numerical error is about ±0.09 eV, its largest part from the first step's extrapolations."], "uncertainty_of_the_calculation": {"band gap": "0.09 eV"}}}, "run_times": {"this_calculation": ["Our DFT code, G₀W₀@r²SCAN quasiparticle energies with their ground state, 2 runs (32 atoms): 23 s (1 k-point, 2,253 bands, 105 eV screening cutoff) and 2.0 min (4 k-points, 2,059 bands, 100 eV screening cutoff) on 16 vCPUs.", "Our DFT code, G₀W₀@r²SCAN quasiparticle energies with their ground state, 3 runs (32 atoms): from 50 s (1 k-point, 4,260 bands, 165 eV screening cutoff) to 2.5 min (1 k-point, 8,247 bands, 260 eV screening cutoff) on 60 vCPUs (AMD EPYC), summing to 4.6 min.", "Our DFT code, G₀W₀@r²SCAN quasiparticle energies with their ground state (32 atoms, 1 k-point, 2,059 bands, 100 eV screening cutoff): 45 s on 4 vCPUs (AMD EPYC).", "Our DFT code, r²SCAN single point (32 atoms, 3×3×3 k-mesh): 20 s on 4 vCPUs (AMD EPYC).", "Our DFT code, r²SCAN single point (32 atoms, 54 k-points): 8 s on 16 vCPUs (AMD EPYC).", "Our DFT code, r²SCAN single point with band energies, 3 runs (32 atoms, 3×3×3 k-mesh): from 11 s (bands at 17 k-points) to 36 s (bands at 48 k-points) on 16 vCPUs, summing to 64 s.", "Our DFT code, r²SCAN+SOC single point with band energies (32 atoms, 3×3×3 k-mesh, with a search for the band edges over many further k-points): 51 s on 16 vCPUs (AMD EPYC)."]}}